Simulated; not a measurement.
{"formula": "BaCaRhIn2", "space_group": "P4/mmm", "property": "plasma frequency and Fermi velocity", "method": {"name": "r²SCAN", "program": "The DFT code and BoltzTraP2 26.3.1", "known_error": "In our tests on 28 metals, its plasma frequencies missed the measured ones by 13% in the median and were mostly too high, most of all in the magnets Fe and FeSn, at 1.7 and 2.6 times the measured."}, "notes": ["BoltzTraP2 interpolated the bands from 2275 irreducible k-points. The sums over the Fermi surface are at 300 K, without spin–orbit coupling. The plasma frequency is Drude's, unscreened. All electrons are taken to have one mean free path λ, which isn't calculated. Correlations that make electrons heavier are left out."], "structure": {"cell": {"a": 5.272, "c": 5.292}, "sites": [["Ba", "1a", 0, 0, 0], ["Ca", "1c", 0.5, 0.5, 0], ["Rh", "1d", 0.5, 0.5, 0.5], ["In", "2e", 0, 0.5, 0.5]], "relaxed_in": "r²SCAN", "starting_structure": "a calculated one from the Alexandria database"}, "values": {"plasma_frequency_eV": 2.75, "rms_fermi_velocity_1e5_m_per_s": 3.57, "resistivity_times_mean_free_path_1e-16_ohm_m2": 25.4, "lowest_plasma_frequency_eV": 2.7, "highest_plasma_frequency_eV": 2.77, "resistivity_times_mean_free_path_along_best_axis_1e-16_ohm_m2": 24.7, "resistivity_times_mean_free_path_along_worst_axis_1e-16_ohm_m2": 27.1}, "ground_state": {"method": "r²SCAN", "program": "dft", "energy_above_hull_meV_per_atom": 77, "magnetic_order": "none"}, "notes_on_the_results": {"notes": ["The plasma frequency is 2.77 eV in the ab plane and 2.70 along c, with a root mean square of 2.75. On their own k-mesh, these sums have 0.67 states per eV and atom at the Fermi level.", "The resistivity times λ is 24.7 × 10⁻¹⁶ Ω m² in the ab plane and 27.1 along c, with a harmonic mean of 25.4."]}, "run_times": {"this_property": ["r²SCAN single point with band energies, 2 runs (5 atoms, 288 k-points): 11 s (bands at 60 k-points) and 15 s (bands at 144 k-points) on 4 vCPUs (AMD EPYC).", "r²SCAN single point with band energies, 7 runs (5 atoms, 288 k-points): from 7 s (bands at 320 k-points) to 19 s (bands at 2,275 k-points) on 16 vCPUs (AMD EPYC), summing to 72 s.", "BoltzTraP2, band interpolation and Boltzmann transport, 5 runs (5 atoms, 4 bands): from 3 s (60 irreducible k-points) to 33 s (2,275 irreducible k-points) on 4 vCPUs (Intel Xeon), summing to 51 s.", "Together these used 24 vCPU-minutes."]}}